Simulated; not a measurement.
{"formula": "Li4Pu3SbS8", "space_group": "R-3m", "property": "magnetic ground state among collinear orders", "method": {"name": "r²SCAN", "program": "dft", "known_error": "On compounds of Ce, Yb and the actinides in our tests, it told rightly whether a magnet has a net moment or is an antiferromagnet in 29 of 41, and gave moments to 30 of 43 that have no magnetic order."}, "notes": ["The moments are spins alone, and a site's is that within a sphere whose radius is about 0.4 of its atom's shortest bond.", "A label such as S1 counts that element's sites, in the structure's order.", "The values with spin–orbit coupling rest on a further run, with no atom moved and the spins started along c. All the others leave it out. A small change in an actinide's spin doesn't show that the coupling matters little.", "A partly filled 5f shell has several states in r²SCAN, and a calculation can end in one that is up to 0.1 eV per atom above the lowest, with another gap and another ranking of the magnetic orders.", "The moments on plutonium are the spins alone, without the orbital moment, which opposes the spin and is usually as large or larger. The real moments on plutonium, and their order, may be quite different, or they may vanish. With five 5f electrons plutonium's real moment is about 1 μB at most, and with six it is zero, so a larger spin here doesn't mean a larger real moment.", "r²SCAN puts the filled 5f levels of plutonium too high and the empty ones too low, so the real gap may be much wider than r²SCAN's.", "With spin–orbit coupling a gap in r²SCAN is usually too narrow, so it needn't be nearer the real one than the gap without."], "caution": "Some of these results are doubtful; see the notes after them.", "structure": {"cell": {"a": 7.989, "c": 18.476}, "sites": [["Li", "3a", 0, 0, 0], ["Li", "9e", 0.5, 0, 0], ["Pu", "9d", 0.5, 0, 0.5], ["Sb", "3b", 0, 0, 0.5], ["S", "6c", 0, 0, 0.251], ["S", "18h", 0.1649, 0.8351, 0.5841]], "relaxed_in": "r²SCAN", "starting_structure": "a calculated one from the Alexandria database"}, "values": {"magnetic_order": "ferromagnetic", "kind_of_order_is_decided_in_this_method": false, "net_moment_μB_per_formula_unit": 15.0, "magnetisation_T": 0.51, "site_moments_μB": {"Pu": 4.72, "S1": -0.08, "S2": -0.04}, "with_spin_orbit": {"sizes_of_spin_moments_μB": {"Pu": 4.54}, "net_spin_moment_μB_per_formula_unit": 14.55}, "without_it_on_the_same_k_points": {"sizes_of_spin_moments_μB": {"Pu": 4.72}, "net_spin_moment_μB_per_formula_unit": 15.0}, "list_of_orders": [{"order": "parallel spins", "energy_meV_per_magnetic_atom": 0}, {"order": "spins opposed in none of the Pu–Pu pairs at 3.99 Å and all at 6.58 Å", "energy_meV_per_magnetic_atom": 0.7}, {"order": "spins opposed in 1/3 of the Pu–Pu pairs at 3.99 Å and 1/6 at 6.58 Å", "energy_meV_per_magnetic_atom": 12.7}, {"order": "spins opposed in 1/3 of the Pu–Pu pairs at 3.99 Å and 1/3 at 6.58 Å", "energy_meV_per_magnetic_atom": 12.8}]}, "ground_state": {"method": "r²SCAN", "program": "dft", "energy_above_hull_meV_per_atom": 22}, "notes_on_the_results": {"notes": ["By their coarse meshes of k-points, the list's energies can be several meV off.", "The magnetic order is undecided, since the lowest states are too close to rank with confidence. One of them has opposed spins and no net moment, and the values are for another.", "This is the lowest state found from eight collinear starts. The list's distances and energies, per Pu, are from rougher runs with fewer k-points, on the structure relaxed from parallel spins. With the full k-points, and relaxed only where that promised a gain, the best other state lies 0.8 meV per Pu higher. The gap depends on the order: in r²SCAN and on the same k-points, another state, with opposed spins and no net moment, has a gap that is 0.06 eV wider. The list leaves out further states, from +22 up."]}}